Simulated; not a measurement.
{"formula": "YbBeF4", "space_group": "P2_1/c", "property": "orbital make-up of the electronic states", "method": {"name": "r²SCAN, with Löwdin's projections of the states", "program": "our DFT code", "known_error": "In our tests on 61 crystals, our DFT code and VASP agreed within 0.05 eV on a centre and 1 point on a share nine times in ten, but another choice of orbitals often changes a share by 10 to 60% of itself, and typically moves a centre by 0.1 eV, or by 0.3 for an early metal's d and 0.7 for a metal's p."}, "notes": ["Our DFT code projects the states on free atoms' orbitals, made orthogonal by Löwdin's method, and our own script averages over energy, so counts and shares are approximate.", "A shell's centre is the mean energy of the middle 80% of its filled states, over all its element's atoms, and its marks are the means around their 10% and 90% points. Its count includes its share of the bonds, so a formally empty shell has one too.", "Energies are from the valence-band top, and states are counted down to −12 eV. A shell may have gaps between its marks, so its centre is a mean and needn't be a level. Weight in a distant band can pull a mark far out, and the centre too.", "The shares of the highest filled and the lowest empty state are means over any states that are degenerate with them. Those within 0.3 eV can differ, since a flatter band nearby can outweigh that state.", "The d shell of Yb is wide enough to take in part of the neighbours' states, so its weight in the filled states can be too high.", "These states are calculated without spin–orbit coupling, which would split Yb 4f, and could mix or swap the make-up of the band edges.", "The remaining notes are on the crystal's structure and ground state.", "r²SCAN binds trivalent Yb too weakly, by about 0.6 eV for each Yb atom beyond its usual error, and divalent YbCl₂ by 0.4, in our tests against measurement.", "r²SCAN puts ytterbium's filled 4f states too high, so the real gap may be much wider than r²SCAN's.", "The ground state's two gaps alone don't show whether spin–orbit coupling has inverted the bands.", "With spin–orbit coupling a gap in r²SCAN is usually too narrow, unless the bands are inverted, so it needn't be nearer the real one than the gap without."], "caution": "Some of these results are doubtful; see the notes after them.", "values": {"filled_shells": {"Yb 5d": {"electrons_per_atom": 0.6, "centre_eV": -9.86, "lower_mark_eV": -11.2, "upper_mark_eV": -8.0}, "Yb 4f": {"electrons_per_atom": 14.0, "centre_eV": -0.05, "lower_mark_eV": -0.1, "upper_mark_eV": 0.0}, "F 2p": {"electrons_per_atom": 5.6, "centre_eV": -9.36, "lower_mark_eV": -11.0, "upper_mark_eV": -8.2}}, "shares_within_0.3_eV_of_the_valence_band_top_percent": {"Yb 4f": 99}, "shares_within_0.3_eV_of_the_conduction_band_bottom_percent": {"Yb 4f": 3, "Yb 5d": 2, "F 2p": 1, "the rest": 94}, "shares_of_the_highest_filled_state_percent": {"Yb 4f": 99}, "shares_of_the_lowest_empty_state_percent": {"Yb 4f": 5, "Yb 5d": 1, "the rest": 94}}, "structure": {"cell": {"a": 6.34, "b": 6.862, "c": 7.984, "beta": 126.29}, "sites": [["Yb", "4e", 0.1821, 0.1558, 0.278], ["Be", "4e", 0.3107, 0.6617, 0.1977], ["F", "4e", 0.119, 0.662, 0.6139], ["F", "4e", 0.1825, -0.0034, 0.7485], ["F", "4e", 0.3385, 0.6029, 0.0245], ["F", "4e", 0.406, 0.2105, 0.1192]], "relaxed_in": "r²SCAN", "starting_structure": "a calculated one from the Materials Project"}, "ground_state": {"method": "r²SCAN", "program": "our DFT code", "energy_above_hull_meV_per_atom": 0, "magnetic_order": "none"}, "notes_on_the_results": {"notes": ["What a shell has below the lowest energy that is counted, as in the 2s bands of N, O and F, is left out, so its count can be short. That limit may run through a band here, so the marks and centres of F 2p may depend on it.", "The rest of the states lies in shells that aren't named, such as most elements' outer s, or in no orbital, as between the atoms. At the conduction-band bottom it is so large that the named shells are a poor description. Most metals' empty p shells aren't projected on, so their neighbours' counts and shares take in part of that weight."]}, "run_times": {"this_property": ["Our DFT code, r²SCAN single point with density of states (24 atoms, 5×5×5 k-mesh, 648-point k-mesh for the density of states): 45 s on 16 vCPUs (AMD EPYC)."]}}